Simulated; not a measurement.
{"formula": "Ba4TiNb3O12", "space_group": "Im-3m", "property": "band gap", "method": {"name": "HSE06, without phonons or spin–orbit coupling", "program": "dft", "known_error": "In our tests HSE06 closed several narrow gaps, of up to 0.3 eV, and an optical one of 0.75 eV. A zero can also be false where the real crystal has a lower symmetry."}, "notes": ["No moments were allowed, so a gap that needs them would be missed.", "The calculation keeps the crystal's symmetry, so it could miss a gap that needs orbitals or charges to order, or atoms to pair."], "caution": "The crystal's structure or ground state is in some doubt; see the notes after the results.", "values": {"band_gap_eV": 0.0}, "structure": {"cell": {"a": 8.153}, "sites": [["Ba", "8c", 0.25, 0.25, 0.25], ["Ti", "2a", 0, 0, 0], ["Nb", "6b", 0, 0.5, 0.5], ["O", "12d", 0.25, 0, 0.5], ["O", "12e", 0.2494, 0, 0]], "relaxed_in": "r²SCAN+U (U = 1.4 eV on Ti)", "starting_structure": "a calculated one from the Alexandria database"}, "ground_state": {"method": "r²SCAN+U", "program": "dft", "energy_above_hull_meV_per_atom": 2, "band_gap_eV": 0.0, "magnetic_order": "none"}, "notes_on_the_results": {"notes": ["The remaining notes are on the crystal's structure and ground state.", "The ground state's Fermi level lies about 0.9 eV above a gap of about 2.7 eV, with 3 electrons between them for every 20 atoms.", "The crystal comes out as a metal with its U, which suits insulators: a U favours moments, and an order of charges or orbitals that would open a gap can be missed."]}, "run_times": {"this_property": ["HSE06 single point, 2 runs (20 atoms, 4×4×4 k-mesh): 15 to 25 s each on 16 vCPUs (AMD EPYC)."]}}